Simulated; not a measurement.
{"formula": "MgCd2MnTe4", "space_group": "Pmm2", "property": "orbital make-up of the electronic states", "method": {"name": "r²SCAN+rVV10, with Löwdin's projections of the states", "program": "our DFT code", "known_error": "In our tests on 61 crystals, our DFT code and VASP agreed within 0.05 eV on a centre and 1 point on a share nine times in ten, but another choice of orbitals often changes a share by 10 to 60% of itself, and typically moves a centre by 0.1 eV, or by 0.3 for an early metal's d and 0.7 for a metal's p."}, "notes": ["Our DFT code projects the states on free atoms' orbitals, made orthogonal by Löwdin's method, and our own script averages over energy, so counts and shares are approximate.", "A shell's centre is the mean energy of the middle 80% of its filled states, over all its element's atoms, and its marks are the means around their 10% and 90% points. Its count includes its share of the bonds, so a formally empty shell has one too.", "In our tests against measurement (in arXiv:1505.05245 and arXiv:2007.11150), r²SCAN put the d states of Zn and Cd 1.6 to 3.2 eV too high.", "Energies are from the valence-band top, and states are counted down to −12 eV, or −17 for Cd 4d, Te 5s and Te 5p. A shell may have gaps between its marks, so its centre is a mean and needn't be a level. Weight in a distant band can pull a mark far out, and the centre too.", "The shares of the highest filled and the lowest empty state are means over any states that are degenerate with them. Those within 0.3 eV can differ, since a flatter band nearby can outweigh that state.", "These states are calculated without spin–orbit coupling, which would split Te 5p.", "The remaining notes are on the crystal's structure and ground state.", "Without a U, the gap in r²SCAN+rVV10 of a compound with moments on an open d shell can be several times too narrow.", "With spin–orbit coupling a gap in r²SCAN+rVV10 is usually too narrow, so it needn't be nearer the real one than the gap without.", "r²SCAN+rVV10 can choose the wrong magnetic order, or give one to a crystal that really has none."], "caution": "Some of these results are doubtful; see the notes after them.", "structure": {"cell": {"a": 4.556, "b": 9.121, "c": 6.42}, "sites": [["Mg", "1a", 0, 0, 0], ["Cd", "2h", 0.5, 0.253, 0.4998], ["Mn", "1b", 0, 0.5, 0.9986], ["Te", "1c", 0.5, 0, 0.7526], ["Te", "1d", 0.5, 0.5, 0.7651], ["Te", "2g", 0, 0.2546, 0.2403]], "relaxed_in": "r²SCAN+rVV10", "starting_structure": "a calculated one, made by putting other elements into a structure from the Materials Project or the Crystallography Open Database and relaxing it with the learned potential PET-OMat"}, "values": {"filled_shells": {"Cd 4d": {"electrons_per_atom": 10.0, "centre_eV": -8.12, "lower_mark_eV": -8.4, "upper_mark_eV": -7.9}, "Mn 3d": {"electrons_per_atom": 5.4, "centre_eV": -2.77, "lower_mark_eV": -3.5, "upper_mark_eV": -0.9}, "Te 5s": {"electrons_per_atom": 1.9, "centre_eV": -10.58, "lower_mark_eV": -10.9, "upper_mark_eV": -8.3}, "Te 5p": {"electrons_per_atom": 5.1, "centre_eV": -1.88, "lower_mark_eV": -3.8, "upper_mark_eV": -0.5}}, "shares_within_0.3_eV_of_the_valence_band_top_percent": {"Te 5p": 81, "Mn 3d": 13, "Cd 4d": 2, "the rest": 4}, "shares_within_0.3_eV_of_the_conduction_band_bottom_percent": {"Mn 3d": 26, "Te 5s": 14, "Te 5p": 10, "the rest": 50}, "shares_of_the_highest_filled_state_percent": {"Te 5p": 82, "Mn 3d": 13, "Cd 4d": 2, "the rest": 3}, "shares_of_the_lowest_empty_state_percent": {"Te 5s": 23, "Te 5p": 7, "Mn 3d": 7, "the rest": 63}}, "ground_state": {"method": "r²SCAN+rVV10", "program": "our DFT code", "energy_above_hull_meV_per_atom": 11, "magnetic_order": "antiferromagnetic"}, "notes_on_the_results": {"notes": ["The rest of the states lies in shells that aren't named, such as most elements' outer s, or in no orbital, as between the atoms. At the conduction-band bottom it is so large that the named shells are a poor description. Most metals' empty p shells aren't projected on, so their neighbours' counts and shares take in part of that weight."]}, "run_times": {"this_property": ["Our DFT code, r²SCAN+rVV10 single point with density of states (16 atoms, 36 k-points, 441-point k-mesh for the density of states, spin-polarised): 4.5 min on 16 vCPUs (Intel Xeon)."]}}